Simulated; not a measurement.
{"formula": "AgPbI3", "space_group": "Cmc2_1", "property": "relaxed structure and formation energy", "method": {"name": "r²SCAN+rVV10", "program": "dft", "known_error": "On layered crystals in our tests, it missed measured formation enthalpies by 0.08 eV per atom and volumes by 1.9% on average. Its competing phases and elements may have used any of our builds. Put on one zero, their energies agreed within 0.13 meV per atom in nine of ten, but about one magnetic run in fifty ended in another state."}, "notes": ["A learned potential took the relaxation's first steps, and DFT finished it. No distortion of lower symmetry was looked for, except any that an order of spins or orbitals brings, so the crystal may be unstable against one.", "The values with spin–orbit coupling rest on a further run, with no atom moved. All the others leave it out. In our tests on four compounds of Pb, formation energies lay 0.12 eV per atom below measured enthalpies on average without the coupling, and 0.03 below with it.", "The hull is built from a list of measured and predicted phases of these elements, in the same method. Most of those were relaxed by a learned potential and then loosely by DFT, which in a few left the potential's cell as it was.", "In our tests the cohesive energies of 22 transition metals missed by 0.4 eV per atom on average, and a compound carries its elements' errors in proportion.", "Without spin–orbit coupling, which lowers free atoms of Tl, Pb, Bi and Po, the cohesive energy is too high.", "A label such as I1 counts that element's sites, in the structure's order.", "The formation energy is relative to fcc Ag, fcc Pb and solid I₂.", "Our list of phases has no other structure of this formula, so none was compared.", "r²SCAN+rVV10 puts Cu's and Ag's filled d levels too high, so such a compound's gap is typically 1 to 2 eV too narrow, and can close.", "With spin–orbit coupling a gap in r²SCAN+rVV10 is usually too narrow, so it needn't be nearer the real one than the gap without."], "structure": {"cell": {"a": 4.624, "b": 22.988, "c": 7.404}, "sites": [["Ag", "4a", 0, 0.1122, 0], ["Pb", "4a", 0, 0.3431, 0.1013], ["I", "4a", 0, 0.0961, 0.3788], ["I", "4a", 0, 0.2256, 0.8394], ["I", "4a", 0, 0.4465, 0.3714]], "relaxed_in": "r²SCAN+rVV10", "before_relaxation": {"source": "a calculated one from the Alexandria database", "space_group": "Cmc2_1", "cell": {"a": 4.716, "b": 24.096, "c": 7.563}, "sites": [["Ag", "4a", 0, 0.1122, 0], ["Pb", "4a", 0, 0.3391, 0.0861], ["I", "4a", 0, 0.0994, 0.3734], ["I", "4a", 0, 0.2218, 0.8326], ["I", "4a", 0, 0.438, 0.3562]]}}, "values": {"formation_energy_eV_per_atom": -0.517, "energy_above_hull_meV_per_atom": 30, "cohesive_energy_eV_per_atom": 2.64, "band_gap_eV": 2.62, "gap_is_direct": false, "least_direct_gap_eV": 2.65, "density_g_per_cm3": 5.87, "volume_Å3_per_atom": 39.35, "magnetic_order": "none", "formation_energy_with_spin_orbit_eV_per_atom": -0.46, "band_gap_with_spin_orbit_eV": 1.77, "least_direct_gap_with_spin_orbit_eV": 1.81, "dimensions_of_bonding": 2, "is_polar": true, "nearest_neighbours_Å": {"Ag–I": 2.83, "Pb–I": 3.11}, "neighbours": {"Ag": "4 I (1 at 2.83, 2 at 2.84 and 1 at 2.87 Å) [AgI₄ tetrahedron, angles 106 to 122°]", "Pb": "6 I at 3.11 to 3.33 Å [PbI₆ octahedron, angles 86 to 94°]", "I1": "1 Ag at 2.83 Å and 2 Pb at 3.16 Å", "I2": "1 Ag at 2.87 Å and 3 Pb (2 at 3.31 and 1 at 3.33 Å)", "I3": "2 Ag at 2.84 Å and 1 Pb at 3.11 Å"}, "shortest_distances_of_other_pairs_Å": {"Ag–Pb": 3.89}, "lowest_mixture_of_other_formulas": [{"formula": "PbI2", "space_group": "P6_3mc", "share_of_atoms": 0.6, "formation_energy_eV_per_atom": -0.732, "structure_is_from": "the Materials Project"}, {"formula": "AgI", "space_group": "P6_3mc", "share_of_atoms": 0.4, "formation_energy_eV_per_atom": -0.269, "structure_is_from": "the Materials Project"}], "energy_above_that_mixture_meV_per_atom": 30}, "notes_on_the_results": {"notes": ["Through its 4 I, Ag shares edges with 2 Pb, and corners with 2 Ag (Ag–I–Ag 109°) and 3 Pb. Through its 6 I, Pb shares edges with 2 Ag and 2 Pb, and corners with 3 Ag and 4 Pb (Pb–I–Pb 134°).", "The strongest bonds, judged by their lengths, form layers, and the shortest contact between those is I–I at 4.15 Å.", "No moments survive from a start with parallel spins.", "The band gap is indirect, from a point near k = (0, 0.56, 0) to Γ. At their nearest, the two edges' k-points lie 0.15 Å⁻¹ apart. The least direct gap lies at a point near k = (0, 0.33, 0). Here k is in the reciprocal axes of the conventional cell."]}, "run_times": {"relaxation_and_ground_state": ["The learned potential PET-MAD, first guess at the structure, which DFT may not use (10 atoms): 10 s on 4 vCPUs (AMD EPYC).", "r²SCAN+rVV10 single point, 2 runs (10 atoms, 20 k-points): 15 s and 21 s (spin-polarised) on 4 vCPUs (Intel Xeon).", "r²SCAN+rVV10 relaxation, 2 runs (10 atoms): 35 s (135 k-points, 2 steps) and 81 s (20 k-points, 9 steps) on 4 vCPUs (Intel Xeon).", "r²SCAN+rVV10 single point with band energies (10 atoms, 20 k-points, bands at 69 k-points): 21 s on 16 vCPUs (Intel Xeon).", "r²SCAN+rVV10 single point with band energies (10 atoms, 20 k-points, bands at 32 k-points): 41 s on 4 vCPUs (Intel Xeon).", "r²SCAN+rVV10+SOC single point with band energies, 2 runs (10 atoms, 20 k-points): 28 s (bands at 14 k-points) and 49 s (with a search for the band edges over many further k-points) on 16 vCPUs (Intel Xeon).", "Together these used 40 vCPU-minutes."]}}